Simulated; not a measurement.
{"conductor": "Ru (hcp)", "boundary": "(20-21)[1-210] symmetric tilt boundary", "disorientation_deg": 31, "guest": "Cu", "series": ["The resistance that guests add to the (20-21)[1-210] symmetric tilt boundary of Ru (hcp)", "The resistance that Cu adds to conductors' grain boundaries"], "method": "Landauer transmission at zero bias between two semi-infinite perfect crystals, from plane-wave PAW DFT in our DFT code, in r²SCAN, PBEsol and LAK (the meta-GGA of Lebeda, Aschebrock and Kümmel), all on one structure. The junction's potential comes from a slab of 86 atoms, with about 15 Å or more of each crystal, k-points that span 38 Å or more, a Gaussian smearing of 0.1 eV and no search for lower electronic states. Each crystal's potential comes from a bulk run of its own. The plane waves fade out smoothly around 450 eV in r²SCAN, 360 eV in PBEsol and 570 eV in LAK. The conductance per area, G, is averaged over the electrons' energies at 300 K, with the atoms at rest, and is summed over 1,200 inequivalent k-points in r²SCAN, which the program refined. With G₁ and G₂ the perfect crystals' ballistic conductances, the specific resistance is 1/G − (1/G₁ + 1/G₂)/2, a formula that takes the arriving electrons' directions to be randomised. 1 fΩ m² is 10⁻¹⁵ Ω m². Those sizes and methods are of the cell with 4.18 guests per nm². The clean boundary has the same cutoffs, in its own repeat.", "structure_found_by": "The clean boundary is flat, ordered and at 0 K. 1,447 trials on interatomic potentials, ranked by the learned potential PET-MAD, proposed its forms. r²SCAN relaxed the best in a periodic bicrystal, whose boundaries are about 13 Å apart, and this is the lowest that ended soundly, or the simplest that ties with it. It was then set between two perfect crystals at r²SCAN's lattice, which were held at the offset of that bicrystal's grains, and r²SCAN relaxed the 19 Å between them again, in a slab with about 7 Å or more of each. At 1.39 guests per nm², a learned potential proposed the guest's sites, r²SCAN relaxed 6 of them, and the lowest sound one was taken. Each denser cell starts from that site in a smaller repeat, with no new search, so it needn't be the lowest form at its coverage, and whether it would form wasn't calculated. Every cell was relaxed as a bicrystal with guests at one of its two boundaries, whose grains could part and slide, and then between perfect crystals as the clean one was. The guests are an ordered array, and not a random one. The dilute guest had no moment over 0.1 μB, so no cell has spin.", "tests": "On 15 ordered grain boundaries in 11 conductors, 25 Å of each crystal in the slab changed the resistance by at most 0.5%. Relaxing a region about 10 Å thicker around each of those boundaries changed its resistance by at most 2%. As a second code, SIESTA with TBtrans repeated 200 of our smaller ordered boundaries in PBEsol, on the same structures and by the same formula. Of those, 95 had a guest, and 183 were drawn at random. It gave no result on 2 more. Our DFT code's whole resistance differed from SIESTA's by a median 1.3%, and by at most 20%. In seven null tests, in which the guest was the host's own atom in a shaken supercell, the resistance came within 1.5% of the clean boundary's, and our margin for a real change is twice that. Without the refined run, what the guests add in the main method moved by a median 0.2% of the clean boundary's resistance, and by at most 3%, in 51 cells of 19 cases. A null test at copper's coherent twin was then 3.6% off, so without that run the margin is 7% at a boundary that reflects under a tenth.", "lab_check": "We found no usable measurement of what a known amount of an impurity adds to a boundary's resistance. On elemental metals' clean boundaries this method missed its lab check, as in earlier studies, since real polycrystals resisted up to several times as much.", "the_dilute_site": {"about": "In r²SCAN, PBEsol and RPBE, on r²SCAN's structures, scaled to each method's lattice, at a fixed length and at 0 K. A negative energy favours the boundary over the guest's lowest site in the bulk. In 20 tests, twice the area moved such an energy by about 0.04 eV on average (3 to 6% of the mean size), and by 0.2 eV at most. The lab check above isn't of these energies.", "sort": "in place of Ru", "distance_from_the_boundary's_plane_A": 0.0}, "by_coverage": [{"guests_per_nm2": 1.39, "guests'_spacing_along_their_rows_and_between_those_A": [8.1, 8.9], "doubts": ["Some of these results are doubtful; see the notes after them."], "results": {"r²SCAN": {"specific_resistance_fOhm_m2": 0.534, "conductance_per_fOhm_m2": 0.8336, "perfect_crystal's_ballistic_conductance_per_fOhm_m2": 1.5, "percent_of_channels_reflected": 44.5, "program's_estimate_of_the_k_sum's_error_in_the_conductance_percent": 0.8}, "PBEsol": {"specific_resistance_fOhm_m2": 0.54, "conductance_per_fOhm_m2": 0.8272, "perfect_crystal's_ballistic_conductance_per_fOhm_m2": 1.49, "percent_of_channels_reflected": 44.6, "program's_estimate_of_the_k_sum's_error_in_the_conductance_percent": 0.8}, "LAK": {"specific_resistance_fOhm_m2": 0.532, "conductance_per_fOhm_m2": 0.8362, "perfect_crystal's_ballistic_conductance_per_fOhm_m2": 1.51, "percent_of_channels_reflected": 44.5, "program's_estimate_of_the_k_sum's_error_in_the_conductance_percent": 0.8}}, "clean_boundary's_specific_resistance_fOhm_m2": {"r²SCAN": 0.466, "PBEsol": 0.472, "LAK": 0.466}, "added_resistance_fOhm_m2": {"r²SCAN": 0.067, "PBEsol": 0.068, "LAK": 0.066}, "added_as_percent_of_the_clean": {"r²SCAN": 14, "PBEsol": 14, "LAK": 14}, "agreement": "All 3 methods with a value have it raise the resistance, by 14%.", "in_r²SCAN": {"guest's_neighbours_within_1.25_times_its_shortest_bonds_A": {"Ru": [2.68, 2.68, 2.69, 2.69, 2.73, 2.73, 2.77, 2.77, 2.81, 2.81, 2.81, 2.81]}, "widening_over_the_clean_boundary_A": 0.0, "grains'_slide_from_the_start_A": 0.0, "largest_change_in_a_distance_under_3.5_A_from_the_start_A": 0.01, "guest's_Bader_charge_e": 0.09}, "notes_on_the_results": {"doubts": ["In r²SCAN and PBEsol and LAK this cell or the clean one lacks the second, refined self-consistent run, so their difference is less sure.", "In the transmission's longer slab r²SCAN leaves a force of 0.17 eV/Å on a relaxed atom."]}}, {"guests_per_nm2": 4.18, "guests'_spacing_along_their_rows_and_between_those_A": [2.7, 8.8], "doubts": ["Some of these results are doubtful; see the notes after them."], "results": {"r²SCAN": {"specific_resistance_fOhm_m2": 0.663, "conductance_per_fOhm_m2": 0.7519, "perfect_crystal's_ballistic_conductance_per_fOhm_m2": 1.5, "percent_of_channels_reflected": 49.9, "program's_estimate_of_the_k_sum's_error_in_the_conductance_percent": 0.7}, "PBEsol": {"specific_resistance_fOhm_m2": 0.667, "conductance_per_fOhm_m2": 0.7478, "perfect_crystal's_ballistic_conductance_per_fOhm_m2": 1.49, "percent_of_channels_reflected": 49.9, "program's_estimate_of_the_k_sum's_error_in_the_conductance_percent": 0.7}, "LAK": {"specific_resistance_fOhm_m2": 0.667, "conductance_per_fOhm_m2": 0.7507, "perfect_crystal's_ballistic_conductance_per_fOhm_m2": 1.5, "percent_of_channels_reflected": 50.0, "program's_estimate_of_the_k_sum's_error_in_the_conductance_percent": 0.7}}, "clean_boundary's_specific_resistance_fOhm_m2": {"r²SCAN": 0.466, "PBEsol": 0.472, "LAK": 0.466}, "added_resistance_fOhm_m2": {"r²SCAN": 0.197, "PBEsol": 0.195, "LAK": 0.2}, "added_as_percent_of_the_clean": {"r²SCAN": 42, "PBEsol": 41, "LAK": 43}, "agreement": "All 3 methods with a value have it raise the resistance, by 41% to 43%.", "in_r²SCAN": {"guest's_neighbours_within_1.25_times_its_shortest_bonds_A": {"Ru": [2.66, 2.67, 2.67, 2.68, 2.77, 2.77, 2.81, 2.81, 2.81, 2.81], "Cu": [2.7, 2.7]}, "widening_over_the_clean_boundary_A": -0.01, "grains'_slide_from_the_start_A": 0.01, "largest_change_in_a_distance_under_3.5_A_from_the_start_A": 0.05, "guest's_Bader_charge_e": 0.08}, "notes_on_the_results": {"doubts": ["In r²SCAN and PBEsol and LAK this cell or the clean one lacks the second, refined self-consistent run, so their difference is less sure.", "In the transmission's longer slab r²SCAN leaves a force of 0.17 eV/Å on a relaxed atom."]}}], "the_boundary": {"about": "In r²SCAN, for the clean boundary in the periodic bicrystal. A bond joins atoms within 3.24 Å. An atom is disturbed if its neighbours lie, as a root mean square, over a tenth of the shortest bond from their places in either grain.", "lattice_constants_A": [2.704, 2.704, 4.262], "energy_J_m2": 1.03, "excess_volume_A3_per_A2": 0.12, "repeat's_area_A2": 23.9, "the_boundary's_plane_is": "a mirror", "disturbed_atoms_per_nm2": 25.1, "net_bonds_missing_per_nm2": 12.5, "shortest_distances_A": {"bicrystal": {"Ru–Ru": 2.35}, "bulk": {"Ru–Ru": 2.64}}}, "structure_at_4.18_guests_per_nm2": {"guest's_place_among_the_atoms_between_counted_from_0": 17, "repeat_in_the_plane_A": [[2.7041, 0.0, 0.0], [-1.352, 8.8405, 0.0]], "lower_crystal": {"fills_the_heights_below_A": 2.881, "vectors_A": [[-2.7041, 0.0, 0.0], [-1.3521, -8.8405, 0.0], [0.0, -4.1101, 1.1291]], "atoms_A": [["Ru", 1.352, 1.239, 6.739], ["Ru", 2.704, -0.61, 8.056]]}, "atoms_between_A": [["Ru", 0.0, 4.729, 3.364], ["Ru", 1.352, 6.986, 3.538], ["Ru", 0.0, 0.617, 4.478], ["Ru", 1.352, 2.88, 4.664], ["Ru", 1.352, 5.346, 5.607], ["Ru", 0.0, 7.606, 5.806], ["Ru", 1.352, 1.233, 6.727], ["Ru", 0.0, 3.499, 6.928], ["Ru", 0.0, 5.989, 7.898], ["Ru", 1.352, 8.246, 8.036], ["Ru", 0.0, 1.842, 9.016], ["Ru", 1.352, 4.103, 9.152], ["Ru", 1.352, 6.591, 10.127], ["Ru", 1.352, 0.0, 10.338], ["Ru", 1.352, 2.47, 11.216], ["Ru", 0.0, 4.729, 11.381], ["Ru", 0.0, 0.601, 12.532], ["Cu", 0.0, 7.145, 12.532], ["Ru", 0.0, 4.73, 13.682], ["Ru", 1.352, 2.471, 13.847], ["Ru", 1.352, 0.001, 14.726], ["Ru", 1.352, 6.593, 14.937], ["Ru", 1.352, 4.104, 15.911], ["Ru", 0.0, 1.843, 16.047], ["Ru", 1.352, 8.247, 17.028], ["Ru", 0.0, 5.99, 17.166], ["Ru", 0.0, 3.5, 18.135], ["Ru", 1.352, 1.234, 18.337], ["Ru", 0.0, 7.607, 19.258], ["Ru", 1.352, 5.347, 19.457], ["Ru", 1.352, 2.881, 20.4], ["Ru", 0.0, 0.618, 20.586], ["Ru", 1.352, 6.987, 21.525], ["Ru", 0.0, 4.73, 21.699]], "upper_crystal": {"fills_the_heights_above_A": 22.183, "vectors_A": [[2.7041, 0.0, 0.0], [1.3521, 8.8405, 0.0], [0.0, 4.1101, 1.1291]], "atoms_A": [["Ru", 0.0, 7.612, 19.266], ["Ru", -1.352, 9.46, 20.583]]}}, "run_times": ["r²SCAN relaxation between two leads, in our DFT code (58 atoms): 13 s on one H200.", "r²SCAN relaxation of a bicrystal and its third vector, in our DFT code, 2 runs (132 atoms): 54 to 254 s each on 32 vCPUs (AMD EPYC, AMD EPYC 9755).", "r²SCAN relaxation between two leads, in our DFT code, 2 runs (58 to 174 atoms): 155 to 402 s each on 32 vCPUs (AMD EPYC, AMD EPYC 9755).", "r²SCAN transmission in our DFT code (258 atoms): 320 s on one H100.", "PBEsol transmission in our DFT code (258 atoms): 322 s on one H100.", "LAK transmission in our DFT code (258 atoms): 406 s on one H100.", "r²SCAN transmission in our DFT code, 2 runs (86 atoms): 397 to 977 s each on 32 vCPUs (AMD EPYC).", "PBEsol transmission in our DFT code, 2 runs (86 atoms): 585 to 2,379 s each on 32 vCPUs (AMD EPYC 9755, Intel Xeon).", "LAK transmission in our DFT code, 2 runs (86 atoms): 2,266 to 3,017 s each on 32 vCPUs (AMD EPYC 9755).", "r²SCAN relaxation of a bicrystal and its third vector, in our DFT code, 2 runs (44 atoms): 81 to 105 s each on 16 vCPUs (Intel Xeon, Intel Xeon 6975P-C)."]}